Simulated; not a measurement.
{"material": "amorphous Al₇₈Si₂₂ oxynitride with 50% N", "nominal_atomic_percent": {"Al": 34.09, "N": 28.15, "O": 28.15, "Si": 9.62}, "how_its_cells_were_made": "The learned potential PET-MAD-S 1.6 cooled 6 melts of about 102 atoms (starting temperature 3800 to 4300 K) at 83 to 94 K/ps, with its pressure corrected to DFT's, to 45% of their starting temperature, and then to 300 K in a few ps. VASP, in r²SCAN+rVV10 without spin, then relaxed each glass's atoms and volume at 0 K. Springs kept the hot anions from pairing. So fast a quench leaves more disorder than a real glass has, and the composition may really crystallise or unmix.", "cell": "Number 5 of 6. One cell's values scatter about the glass's.", "atoms_in_the_cell": {"Al": 35, "N": 29, "O": 29, "Si": 10}, "structure": {"method": "A learned potential's quench, last relaxed in r²SCAN+rVV10 by our DFT code.", "cubic_cell_side_angstrom": 10.497, "positions_angstrom": {"Al": [[9.28, 0.13, 4.24], [0.76, 7.0, 10.35], [8.34, 7.0, 0.35], [2.33, 3.21, 7.42], [7.07, 8.91, 2.58], [3.09, 8.86, 9.88], [4.48, 3.76, 1.16], [4.5, 1.31, 6.39], [5.78, 0.15, 8.36], [5.24, 6.82, 0.75], [2.49, 6.9, 1.95], [8.47, 3.99, 10.03], [6.42, 5.28, 9.06], [3.66, 2.98, 4.27], [0.81, 9.74, 5.83], [1.93, 0.31, 3.6], [5.2, 7.59, 8.36], [7.48, 2.77, 7.34], [6.02, 4.07, 3.3], [10.12, 8.29, 2.3], [0.62, 10.33, 0.47], [5.16, 0.86, 3.03], [10.06, 7.16, 5.38], [2.64, 1.14, 1.18], [1.2, 4.02, 0.79], [3.88, 9.17, 6.39], [4.4, 5.36, 6.33], [10.33, 8.27, 8.36], [4.08, 9.05, 2.25], [9.12, 0.16, 7.42], [1.81, 0.47, 8.31], [8.07, 6.15, 3.13], [8.8, 2.95, 2.18], [5.08, 6.35, 3.6], [2.29, 6.75, 7.33]], "N": [[9.15, 6.84, 1.95], [0.14, 4.01, 4.82], [3.65, 7.91, 0.87], [4.93, 9.2, 9.28], [9.95, 0.86, 10.14], [5.54, 10.05, 6.57], [1.29, 8.0, 2.93], [8.04, 2.57, 0.61], [7.95, 4.23, 3.27], [6.82, 7.99, 0.64], [8.69, 1.79, 8.35], [5.72, 9.98, 1.73], [2.47, 9.34, 5.16], [8.25, 0.34, 5.8], [5.26, 4.94, 4.77], [1.68, 7.7, 8.82], [3.44, 0.2, 2.59], [1.02, 2.1, 7.95], [0.37, 9.91, 7.57], [6.98, 0.18, 9.79], [2.4, 4.95, 6.82], [5.74, 1.98, 7.74], [1.38, 6.76, 5.43], [4.05, 7.31, 6.93], [3.73, 7.54, 3.52], [2.28, 0.05, 10.11], [1.61, 5.75, 0.84], [5.12, 5.38, 1.95], [4.99, 2.72, 2.61]], "O": [[2.71, 2.96, 0.94], [2.0, 2.19, 3.73], [0.14, 3.43, 2.12], [9.64, 7.07, 9.59], [0.49, 0.53, 4.7], [8.08, 3.52, 5.91], [5.07, 6.33, 9.59], [7.35, 8.24, 5.86], [3.34, 2.67, 6.08], [1.04, 0.6, 1.98], [8.88, 5.99, 4.79], [10.01, 8.82, 4.99], [9.51, 7.11, 7.07], [9.45, 1.9, 3.5], [3.36, 2.9, 8.78], [2.64, 4.57, 4.09], [0.28, 8.64, 0.63], [6.88, 6.9, 8.03], [3.27, 0.18, 7.33], [7.6, 5.45, 10.48], [6.67, 7.24, 3.34], [4.75, 1.44, 4.67], [5.21, 4.6, 7.73], [7.65, 4.13, 8.47], [5.4, 3.7, 10.09], [10.32, 3.68, 9.89], [8.5, 9.06, 8.13], [8.83, 9.57, 2.78], [6.45, 9.94, 4.01]], "Si": [[6.13, 9.48, 0.14], [4.9, 3.21, 8.61], [0.46, 2.76, 3.65], [10.29, 2.17, 9.03], [8.26, 1.24, 10.06], [6.89, 9.84, 5.57], [7.99, 7.78, 7.25], [8.88, 4.3, 4.81], [1.61, 5.01, 5.24], [2.23, 7.89, 4.29]]}}, "density": {"method": "The volume that VASP's r²SCAN+rVV10 gave after the learned potential's quench.", "known_error": "It was 4% from the measured density (root mean square) in 45 oxide glasses and dense films.", "g_per_cm3": 3.01}, "thermal_conductivity": {"method": "Calculated by the harmonic theory of Allen and Feldman, in r²SCAN+rVV10 without spin, by our plane-wave PAW DFT code. That relaxed the cell's atoms again at its volume, to 0.003 eV/Å, and found its force constants by perturbation theory, at 500 eV and Γ. They were interpolated to 4×4×4 wavevectors, with the long-ranged forces of the Born charges. A mode's diffusivity sums its couplings to the others by the heat flux, and we gave that sum's delta function a Gaussian's standard deviation of 1.6 meV, which is four spacings of the lower half of the modes. The modes have Bose–Einstein statistics, and the structure is frozen at every temperature. Anharmonicity, the long free paths of sound waves, any electrons' heat and a film's interfaces are left out.", "known_error": "It usually reads low, and it failed its check on films. For about 55 bulk oxide glasses at room temperature, it gave a median 0.8 of the measured value, and 0.65 to 1.1 for eight in ten. About a quarter of those were measured as diffusivities, which we multiplied by our own heat capacities. For 19 oxide and nitride films the median was 0.8 too, but that range was 0.5 to 1.6, and it predicted the changes between one laboratory's films no better than assuming none. In–Zn and In–Ga–Zn oxides read 0.45 to 0.75, and no oxide of Hf or Zr could be checked. Other temperatures are nearly unchecked, and the cold values can be much lower still, as Si₃N₄'s was at 100 K.", "cautions": ["Some of these results are doubtful; see the notes after them."], "at_300_k_w_per_m_k": 1.35, "along_x_y_and_z_at_300_k_w_per_m_k": [1.33, 1.4, 1.32], "by_temperature_w_per_m_k": {"100 K": 0.502, "150 K": 0.81, "200 K": 1.05, "250 K": 1.22, "300 K": 1.35, "400 K": 1.52, "500 K": 1.62, "600 K": 1.68}, "notes_on_the_results": {"cautions": ["In this cell, halving or doubling the Gaussian changes the value at 100 K by 12%."]}}, "dielectric_response": {"method": "Perturbation theory in r²SCAN+rVV10 by our DFT code, on a shifted 2×2×2 mesh, with the ions' part from the harmonic modes at Γ. One soft mode can dominate that part in a cell.", "known_error": "These weren't themselves checked against measurements. In 356 oxide cells both constants were a median 2% above those of a method in VASP, whose static constant erred by about 25% against measured oxides. That one was 1.6 to 1.8 times too high for five of nine films with much La or Zr, and only 0.4 to 0.6 of the four highest measured constants, those of Nb₂O₅, SrTa₂O₆, LaLuO₃ and a bismuth borate.", "electronic_dielectric_constant": 3.5, "static_dielectric_constant": 8.73, "mean_born_charges_e": {"Al": 2.68, "N": -2.31, "O": -1.98, "Si": 3.07}}, "run_times": ["r²SCAN+rVV10 relaxation, perturbation theory with a field and Allen–Feldman sums in our DFT code (103 atoms): 456 s on 16 vCPUs (AMD EPYC)."]}